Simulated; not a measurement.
{"material": "amorphous ZrO₂ on AlGaAs₂", "family": "amorphous insulators on silicon, germanium and other cubic channels", "design": {"channel": "AlGaAs2", "host": "Zr", "guest": null, "share": 0.1, "nitrogen": 0}, "what": "one periodic stack of amorphous ZrO₂ and AlGaAs₂(001), with two interfaces", "formula": "Al24Ga24Zr42As40O96", "method": "A stack is periodic, with two abrupt interfaces on AlGaAs₂(001), and has no native oxide, interlayer, hydrogen or fixed charge. Both of the channel's faces end in Al and Ga. The insulator has just enough extra anions to take the electrons of the faces' cut bonds. The channel is an unstrained, ordered cell of eight atoms, and not a random alloy. The insulator was melted and quenched between the faces by the learned potential PET-MAD, with every mass set to 25 u, under restraints that keep the channel whole, its back bonds free of anions, the anions apart and the film unpolarised. Then r²SCAN relaxed it for up to about eight steps at one k-point, with the channel's inner planes held, and lined up the two sides by the potentials at their atoms. The insulator's edges are medians over 6 cells of the glass alone, which PET-MAD quenched and r²SCAN relaxed. They are from PBE0 with 1/ε∞ of exact exchange, in one snapshot of PET-MAD's zero-point and 300 K vibrations. The channel's edges are HSE06's at r²SCAN's lattice, with the valence edge raised as spin–orbit coupling raises r²SCAN's. The code is our DFT code, but for the channel's lattice and spin–orbit shift and the glass's ε∞, which are VASP's.", "check_against_measurements": {"summary": "This method failed its check, against internal photoemission from one group on 12 channels and photoemission from seven groups on silicon. Between channels, a change in the insulator's conduction edge over the channel's valence edge was 0.68 eV off (root mean square), where 0.5 was allowed and predicting no change gives 0.70. A change of insulator was 0.69 eV off for electrons, against 0.64, and 0.87 for holes, against 0.92. Without silica, both were about twice as far off as predicting no change. Against internal photoemission, the conduction edges of insulators other than silica lay 0.5 eV too low on silicon, on average, and 0.5 eV too high on germanium. Barriers for holes were 0.7 eV too high on average, and Al₂O₃'s and HfO₂'s on silicon 0.9 to 2.3 eV too high. Nine of the alloy channels weren't compared, SiGe among them. The channel's gap, which the barrier for electrons subtracts, is unchecked, as are the density, the permittivity and the bonds.", "properties": {}}, "caveats": ["The potential feels no long-range field, and it sets where the ions near the interface end up, and so the interface's dipole. Melting eight pairs again in r²SCAN moved their mean barriers by up to 0.7 eV, and the standard errors leave that out.", "A stack has a gap if r²SCAN gives it over 0.3 eV at its one k-point. The others are averaged in, and the mean is unsound if they are the majority.", "By our own rule, a cell is partly crystallised if its cations' strongest Bragg peak is over half a perfect crystal's. Glassy ones have 0.15 to 0.4 of it, and some lie between.", "The hybrid's gaps of these glasses can miss those of real films by about 2 eV either way. Silica's is 9.9 eV against a measured 8.9 (Afanas'ev and Stesmans, 2000)."], "this_stack": {"electron_barrier_ev": 0.755, "hole_barrier_ev": 2.957, "r2scan_gap_at_one_k_point_ev": 1.975}, "mean_of_all_stacks": {"electron_barrier_ev": 0.765, "hole_barrier_ev": 2.947, "percent_with_a_gap": 100.0}, "partly_crystallised": false, "strongest_bragg_peak_of_the_cations": 0.31, "mean_atom_of_the_channel_faces": {"bonds_to_insulator_anions": 2.188, "bonds_to_insulator_cations": 0.0, "bonds_along_the_face": 0.0, "share_with_under_four_bonds": 0.0}, "largest_force_left_ev_angstrom": 0.125, "quench_ps": 13.8, "structure_from_learned_potential": {"lattice_angstrom": [[11.347, 0.0, 0.0], [0.0, 11.347, 0.0], [0.0, 0.0, 30.162]], "sites_fractional": [["Al", 0.0248, 0.0165, 0.4898], ["Ga", 0.2227, 0.2401, 0.4633], ["Al", 0.9322, 0.5053, 0.4905], ["Ga", 0.281, 0.7707, 0.4546], ["Al", 0.4863, 0.979, 0.4677], ["Ga", 0.7741, 0.2552, 0.4784], ["Al", 0.5003, 0.5267, 0.4723], ["Ga", 0.7937, 0.8066, 0.4607], ["As", 0.1164, 0.3929, 0.4244], ["As", 0.3781, 0.1288, 0.4255], ["As", 0.1264, 0.8931, 0.4271], ["As", 0.3877, 0.6249, 0.4136], ["As", 0.6321, 0.3826, 0.4326], ["As", 0.886, 0.1238, 0.4281], ["As", 0.6318, 0.889, 0.4189], ["As", 0.8848, 0.6317, 0.4262], ["Al", 0.0016, 0.2541, 0.3788], ["Ga", 0.2518, 0.0052, 0.3762], ["Al", 0.0099, 0.757, 0.378], ["Ga", 0.2489, 0.4963, 0.375], ["Al", 0.5077, 0.2588, 0.3798], ["Ga", 0.7609, 0.0151, 0.3761], ["Al", 0.5108, 0.7574, 0.3732], ["Ga", 0.752, 0.5028, 0.3791], ["As", 0.1246, 0.125, 0.3292], ["As", 0.3754, 0.375, 0.3292], ["As", 0.1246, 0.625, 0.3292], ["As", 0.3754, 0.875, 0.3292], ["As", 0.6246, 0.125, 0.3292], ["As", 0.8754, 0.375, 0.3292], ["As", 0.6246, 0.625, 0.3292], ["As", 0.8754, 0.875, 0.3292], ["Al", 0.0, 0.0, 0.2822], ["Ga", 0.25, 0.25, 0.2822], ["Al", 0.0, 0.5, 0.2822], ["Ga", 0.25, 0.75, 0.2822], ["Al", 0.5, 0.0, 0.2822], ["Ga", 0.75, 0.25, 0.2822], ["Al", 0.5, 0.5, 0.2822], ["Ga", 0.75, 0.75, 0.2822], ["As", 0.1246, 0.375, 0.2351], ["As", 0.3754, 0.125, 0.2351], ["As", 0.1246, 0.875, 0.2351], ["As", 0.3754, 0.625, 0.2351], ["As", 0.6246, 0.375, 0.2351], ["As", 0.8754, 0.125, 0.2351], ["As", 0.6246, 0.875, 0.2351], ["As", 0.8754, 0.625, 0.2351], ["Al", 0.0, 0.25, 0.1881], ["Ga", 0.25, 0.0, 0.1881], ["Al", 0.0, 0.75, 0.1881], ["Ga", 0.25, 0.5, 0.1881], ["Al", 0.5, 0.25, 0.1881], ["Ga", 0.75, 0.0, 0.1881], ["Al", 0.5, 0.75, 0.1881], ["Ga", 0.75, 0.5, 0.1881], ["As", 0.1246, 0.125, 0.1411], ["As", 0.3754, 0.375, 0.1411], ["As", 0.1246, 0.625, 0.1411], ["As", 0.3754, 0.875, 0.1411], ["As", 0.6246, 0.125, 0.1411], ["As", 0.8754, 0.375, 0.1411], ["As", 0.6246, 0.625, 0.1411], ["As", 0.8754, 0.875, 0.1411], ["Al", 0.9934, 0.0021, 0.0956], ["Ga", 0.257, 0.2528, 0.0929], ["Al", 0.0006, 0.5015, 0.0954], ["Ga", 0.2563, 0.7459, 0.0947], ["Al", 0.5033, 0.002, 0.0911], ["Ga", 0.7452, 0.2457, 0.0927], ["Al", 0.5, 0.4997, 0.0913], ["Ga", 0.7477, 0.7496, 0.093], ["As", 0.1345, 0.3893, 0.0498], ["As", 0.3843, 0.1322, 0.043], ["As", 0.1162, 0.8651, 0.0551], ["As", 0.3756, 0.6347, 0.0388], ["As", 0.605, 0.3551, 0.0468], ["As", 0.8736, 0.1182, 0.0452], ["As", 0.6232, 0.8702, 0.0405], ["As", 0.876, 0.625, 0.0476], ["Al", 0.0156, 0.2546, 0.0069], ["Ga", 0.2182, 0.0178, 0.0177], ["Al", 0.0088, 0.7464, 0.0012], ["Ga", 0.2114, 0.54, 0.9976], ["Al", 0.4576, 0.2443, 0.9729], ["Ga", 0.7791, 0.9687, 0.9968], ["Al", 0.4932, 0.7618, 0.9866], ["Ga", 0.7676, 0.4585, 0.0174], ["O", 0.1155, 0.1341, 0.9971], ["O", 0.6359, 0.262, 0.8459], ["O", 0.5023, 0.4074, 0.6987], ["O", 0.5091, 0.1182, 0.7771], ["Zr", 0.39, 0.058, 0.8236], ["O", 0.5529, 0.6401, 0.5073], ["Zr", 0.5497, 0.5747, 0.7279], ["Zr", 0.9704, 0.5787, 0.7744], ["O", 0.2297, 0.4901, 0.9388], ["Zr", 0.5849, 0.4103, 0.6345], ["Zr", 0.8119, 0.5354, 0.684], ["O", 0.8803, 0.6862, 0.7206], ["Zr", 0.4278, 0.6402, 0.8362], ["O", 0.8564, 0.566, 0.5375], ["O", 0.0815, 0.8016, 0.9027], ["O", 0.7554, 0.7755, 0.5183], ["O", 0.9442, 0.3853, 0.5868], ["O", 0.2159, 0.456, 0.8568], ["O", 0.8381, 0.2595, 0.7998], ["O", 0.9051, 0.3514, 0.4947], ["O", 0.2872, 0.6994, 0.8786], ["O", 0.0527, 0.2136, 0.7875], ["O", 0.4412, 0.8506, 0.9403], ["O", 0.0467, 0.2867, 0.9483], ["Zr", 0.7544, 0.8021, 0.7513], ["O", 0.3969, 0.1654, 0.6825], ["O", 0.9431, 0.1681, 0.5611], ["Zr", 0.5902, 0.5173, 0.9267], ["O", 0.7826, 0.0679, 0.8438], ["O", 0.7228, 0.2165, 0.5377], ["Zr", 0.9946, 0.5644, 0.5863], ["Zr", 0.598, 0.1031, 0.5694], ["O", 0.5859, 0.681, 0.9501], ["Zr", 0.6687, 0.8543, 0.6239], ["O", 0.3889, 0.459, 0.5011], ["O", 0.2158, 0.4623, 0.6821], ["O", 0.7157, 0.5184, 0.7437], ["O", 0.8382, 0.2458, 0.8975], ["O", 0.6923, 0.5255, 0.8702], ["O", 0.7425, 0.9798, 0.9346], ["O", 0.1069, 0.6504, 0.7347], ["O", 0.9278, 0.4415, 0.7237], ["Zr", 0.8534, 0.0245, 0.6986], ["Zr", 0.8444, 0.6247, 0.8608], ["O", 0.4114, 0.1488, 0.5851], ["O", 0.3245, 0.3615, 0.7639], ["Zr", 0.4225, 0.7566, 0.5434], ["O", 0.1371, 0.2292, 0.6023], ["O", 0.7533, 0.9677, 0.5826], ["O", 0.0289, 0.6311, 0.8366], ["O", 0.0129, 0.0008, 0.8143], ["Zr", 0.6928, 0.1407, 0.7872], ["O", 0.7735, 0.3894, 0.6488], ["Zr", 0.8993, 0.3793, 0.9327], ["O", 0.7458, 0.9778, 0.759], ["O", 0.5522, 0.0095, 0.8705], ["O", 0.1087, 0.6562, 0.9718], ["O", 0.2341, 0.3218, 0.5308], ["Zr", 0.3364, 0.3794, 0.9011], ["Zr", 0.1622, 0.8475, 0.5956], ["O", 0.1868, 0.8805, 0.7303], ["O", 0.7921, 0.7349, 0.5997], ["O", 0.5891, 0.7461, 0.7435], ["O", 0.0692, 0.4966, 0.5195], ["Zr", 0.2932, 0.5717, 0.6405], ["Zr", 0.2521, 0.5264, 0.5307], ["Zr", 0.132, 0.6019, 0.8937], ["Zr", 0.104, 0.026, 0.7605], ["Zr", 0.2658, 0.8657, 0.9096], ["O", 0.8758, 0.1313, 0.6403], ["O", 0.015, 0.1225, 0.7119], ["O", 0.1793, 0.7263, 0.6452], ["Zr", 0.3815, 0.0207, 0.6441], ["O", 0.9574, 0.6101, 0.6489], ["O", 0.1071, 0.4448, 0.7784], ["O", 0.2582, 0.6961, 0.5098], ["O", 0.214, 0.9717, 0.9574], ["O", 0.1677, 0.5038, 0.5939], ["Zr", 0.0319, 0.7662, 0.6902], ["O", 0.9959, 0.0517, 0.9052], ["O", 0.4728, 0.3941, 0.9518], ["O", 0.1049, 0.1538, 0.4952], ["O", 0.7516, 0.8765, 0.6818], ["O", 0.3351, 0.8697, 0.5831], ["O", 0.8921, 0.3581, 0.9997], ["Zr", 0.6832, 0.42, 0.8073], ["Zr", 0.886, 0.8515, 0.5571], ["Zr", 0.2004, 0.3022, 0.8142], ["O", 0.6314, 0.2412, 0.6154], ["O", 0.1104, 0.227, 0.8687], ["O", 0.9557, 0.5368, 0.9078], ["Zr", 0.9334, 0.2732, 0.743], ["O", 0.7893, 0.7846, 0.8891], ["O", 0.2734, 0.0065, 0.8744], ["Zr", 0.6777, 0.1485, 0.8952], ["O", 0.4151, 0.8966, 0.6873], ["O", 0.6352, 0.4777, 0.5776], ["O", 0.8536, 0.4856, 0.8146], ["O", 0.3834, 0.8991, 0.7945], ["Zr", 0.0347, 0.081, 0.6107], ["O", 0.7898, 0.1755, 0.7249], ["O", 0.3159, 0.2287, 0.942], ["O", 0.9153, 0.8541, 0.9752], ["O", 0.0324, 0.7364, 0.5662], ["O", 0.3981, 0.4117, 0.6172], ["O", 0.7413, 0.4619, 0.9539], ["O", 0.5473, 0.7562, 0.8542], ["Zr", 0.4529, 0.2622, 0.7354], ["O", 0.5767, 0.1788, 0.9466], ["Zr", 0.688, 0.6324, 0.5539], ["O", 0.3574, 0.6178, 0.5778], ["Zr", 0.9504, 0.1489, 0.845], ["O", 0.5501, 0.0361, 0.5143], ["Zr", 0.6051, 0.8611, 0.9006], ["O", 0.9088, 0.9082, 0.4919], ["O", 0.5641, 0.7488, 0.5858], ["O", 0.3483, 0.2534, 0.85], ["Zr", 0.8128, 0.2648, 0.5984], ["O", 0.4533, 0.5085, 0.88], ["O", 0.8325, 0.7162, 0.8021], ["O", 0.6389, 0.5792, 0.6653], ["O", 0.9592, 0.902, 0.7283], ["O", 0.2555, 0.1163, 0.7837], ["Zr", 0.0477, 0.3, 0.5382], ["Zr", 0.3037, 0.2807, 0.5914], ["O", 0.9987, 0.9006, 0.6356], ["Zr", 0.3484, 0.8127, 0.7389], ["O", 0.0526, 0.9683, 0.5533], ["Zr", 0.2392, 0.5191, 0.7423], ["O", 0.6193, 0.3015, 0.7616], ["O", 0.3767, 0.6344, 0.6981], ["O", 0.4004, 0.8597, 0.4853], ["O", 0.5494, 0.9893, 0.62], ["Zr", 0.1546, 0.1418, 0.929], ["O", 0.5351, 0.5269, 0.7955], ["Zr", 0.9276, 0.8917, 0.9104], ["O", 0.3334, 0.6519, 0.7796], ["O", 0.2013, 0.0083, 0.629]]}, "structure_after_r2scan": {"lattice_angstrom": [[11.347, 0.0, 0.0], [0.0, 11.347, 0.0], [0.0, 0.0, 30.162]], "sites_fractional": [["Al", 0.0061, 0.0226, 0.4704], ["Ga", 0.2142, 0.2349, 0.4652], ["Al", 0.9298, 0.4955, 0.4895], ["Ga", 0.2748, 0.7655, 0.4556], ["Al", 0.4795, 0.9735, 0.4688], ["Ga", 0.7643, 0.2534, 0.4807], ["Al", 0.4897, 0.5214, 0.4726], ["Ga", 0.7928, 0.8044, 0.46], ["As", 0.1139, 0.3888, 0.4245], ["As", 0.3723, 0.1264, 0.4271], ["As", 0.1259, 0.8869, 0.4231], ["As", 0.3826, 0.6233, 0.4138], ["As", 0.6274, 0.3804, 0.4335], ["As", 0.8688, 0.1317, 0.4235], ["As", 0.6279, 0.8859, 0.4198], ["As", 0.8825, 0.6294, 0.4262], ["Al", 0.0016, 0.2548, 0.3772], ["Ga", 0.253, 0.005, 0.3752], ["Al", 0.006, 0.7517, 0.3767], ["Ga", 0.2461, 0.4938, 0.3749], ["Al", 0.5036, 0.2555, 0.3802], ["Ga", 0.7534, 0.0077, 0.3743], ["Al", 0.5081, 0.7547, 0.3735], ["Ga", 0.7497, 0.5013, 0.3792], ["As", 0.1246, 0.125, 0.3292], ["As", 0.3754, 0.375, 0.3292], ["As", 0.1246, 0.625, 0.3292], ["As", 0.3754, 0.875, 0.3292], ["As", 0.6246, 0.125, 0.3292], ["As", 0.8754, 0.375, 0.3292], ["As", 0.6246, 0.625, 0.3292], ["As", 0.8754, 0.875, 0.3292], ["Al", 0.0, 0.0, 0.2822], ["Ga", 0.25, 0.25, 0.2822], ["Al", 0.0, 0.5, 0.2822], ["Ga", 0.25, 0.75, 0.2822], ["Al", 0.5, 0.0, 0.2822], ["Ga", 0.75, 0.25, 0.2822], ["Al", 0.5, 0.5, 0.2822], ["Ga", 0.75, 0.75, 0.2822], ["As", 0.1246, 0.375, 0.2351], ["As", 0.3754, 0.125, 0.2351], ["As", 0.1246, 0.875, 0.2351], ["As", 0.3754, 0.625, 0.2351], ["As", 0.6246, 0.375, 0.2351], ["As", 0.8754, 0.125, 0.2351], ["As", 0.6246, 0.875, 0.2351], ["As", 0.8754, 0.625, 0.2351], ["Al", 0.0, 0.25, 0.1881], ["Ga", 0.25, 0.0, 0.1881], ["Al", 0.0, 0.75, 0.1881], ["Ga", 0.25, 0.5, 0.1881], ["Al", 0.5, 0.25, 0.1881], ["Ga", 0.75, 0.0, 0.1881], ["Al", 0.5, 0.75, 0.1881], ["Ga", 0.75, 0.5, 0.1881], ["As", 0.1246, 0.125, 0.1411], ["As", 0.3754, 0.375, 0.1411], ["As", 0.1246, 0.625, 0.1411], ["As", 0.3754, 0.875, 0.1411], ["As", 0.6246, 0.125, 0.1411], ["As", 0.8754, 0.375, 0.1411], ["As", 0.6246, 0.625, 0.1411], ["As", 0.8754, 0.875, 0.1411], ["Al", 0.9941, 0.0004, 0.0954], ["Ga", 0.2574, 0.2508, 0.0935], ["Al", 0.0014, 0.5004, 0.0952], ["Ga", 0.2571, 0.7436, 0.095], ["Al", 0.5053, 0.9995, 0.0912], ["Ga", 0.7458, 0.2453, 0.0931], ["Al", 0.5012, 0.4974, 0.0915], ["Ga", 0.749, 0.7481, 0.0932], ["As", 0.1347, 0.3852, 0.05], ["As", 0.3838, 0.1288, 0.0439], ["As", 0.1153, 0.8599, 0.0555], ["As", 0.3737, 0.6287, 0.039], ["As", 0.6039, 0.3513, 0.047], ["As", 0.8707, 0.1139, 0.0448], ["As", 0.6234, 0.8661, 0.0405], ["As", 0.8764, 0.6232, 0.0472], ["Al", 0.0151, 0.249, 0.0079], ["Ga", 0.2188, 0.0118, 0.0188], ["Al", 0.01, 0.7431, 0.0004], ["Ga", 0.209, 0.5336, 0.9971], ["Al", 0.4526, 0.2345, 0.9737], ["Ga", 0.7806, 0.9604, 0.9963], ["Al", 0.4925, 0.7536, 0.9883], ["Ga", 0.768, 0.4553, 0.0185], ["O", 0.116, 0.1287, 0.9988], ["O", 0.6324, 0.2485, 0.8474], ["O", 0.4984, 0.3949, 0.7001], ["O", 0.5072, 0.1079, 0.7799], ["Zr", 0.3884, 0.0477, 0.8267], ["O", 0.5437, 0.6339, 0.5078], ["Zr", 0.5408, 0.5592, 0.7298], ["Zr", 0.9569, 0.5611, 0.7755], ["O", 0.2225, 0.4788, 0.9386], ["Zr", 0.5765, 0.4037, 0.6345], ["Zr", 0.8042, 0.5228, 0.6853], ["O", 0.882, 0.6762, 0.7222], ["Zr", 0.4238, 0.6245, 0.8377], ["O", 0.8492, 0.5601, 0.5346], ["O", 0.0767, 0.7914, 0.9024], ["O", 0.7523, 0.7759, 0.5173], ["O", 0.9309, 0.3765, 0.5861], ["O", 0.2168, 0.4467, 0.8556], ["O", 0.8351, 0.2443, 0.8018], ["O", 0.9012, 0.3412, 0.4947], ["O", 0.2832, 0.6878, 0.8794], ["O", 0.0471, 0.1931, 0.7896], ["O", 0.4375, 0.8387, 0.9417], ["O", 0.0422, 0.2766, 0.9491], ["Zr", 0.7382, 0.7794, 0.7532], ["O", 0.3974, 0.1534, 0.6857], ["O", 0.939, 0.1588, 0.5673], ["Zr", 0.5854, 0.507, 0.9296], ["O", 0.7805, 0.0534, 0.8458], ["O", 0.7186, 0.2074, 0.539], ["Zr", 0.9838, 0.5565, 0.5856], ["Zr", 0.5911, 0.0929, 0.571], ["O", 0.586, 0.6729, 0.952], ["Zr", 0.6638, 0.844, 0.6252], ["O", 0.3794, 0.4508, 0.5015], ["O", 0.2075, 0.4519, 0.6839], ["O", 0.7111, 0.5279, 0.7473], ["O", 0.8326, 0.2338, 0.8999], ["O", 0.685, 0.5129, 0.8724], ["O", 0.7381, 0.9706, 0.9347], ["O", 0.1013, 0.6318, 0.7409], ["O", 0.9129, 0.4245, 0.7267], ["Zr", 0.8545, 0.999, 0.7012], ["Zr", 0.8375, 0.6107, 0.863], ["O", 0.4032, 0.1372, 0.5875], ["O", 0.3195, 0.3461, 0.7648], ["Zr", 0.4121, 0.751, 0.5451], ["O", 0.1328, 0.2236, 0.607], ["O", 0.7474, 0.9621, 0.585], ["O", 0.0209, 0.6155, 0.8371], ["O", 0.0132, 0.9874, 0.8219], ["Zr", 0.6908, 0.1212, 0.789], ["O", 0.761, 0.3742, 0.6521], ["Zr", 0.8957, 0.3698, 0.9342], ["O", 0.7301, 0.9518, 0.7629], ["O", 0.5491, 0.9962, 0.8719], ["O", 0.1117, 0.6534, 0.9715], ["O", 0.2236, 0.3086, 0.532], ["Zr", 0.3315, 0.3689, 0.9018], ["Zr", 0.1518, 0.8411, 0.6024], ["O", 0.1813, 0.8618, 0.7357], ["O", 0.7864, 0.7317, 0.5981], ["O", 0.564, 0.7356, 0.7467], ["O", 0.0631, 0.4875, 0.5203], ["Zr", 0.2815, 0.5632, 0.6425], ["Zr", 0.2443, 0.5188, 0.5321], ["Zr", 0.1279, 0.5912, 0.8928], ["Zr", 0.0985, 0.0114, 0.7663], ["Zr", 0.2616, 0.8533, 0.9116], ["O", 0.8669, 0.1242, 0.646], ["O", 0.0166, 0.1057, 0.7134], ["O", 0.1677, 0.7166, 0.6513], ["Zr", 0.3771, 0.0122, 0.6467], ["O", 0.936, 0.579, 0.6467], ["O", 0.0976, 0.4206, 0.7785], ["O", 0.2515, 0.6856, 0.5094], ["O", 0.2119, 0.9629, 0.9588], ["O", 0.1575, 0.499, 0.5951], ["Zr", 0.0395, 0.7685, 0.7019], ["O", 0.9913, 0.0449, 0.9088], ["O", 0.4671, 0.384, 0.9537], ["O", 0.0903, 0.1428, 0.4931], ["O", 0.7436, 0.8574, 0.6848], ["O", 0.3206, 0.8605, 0.5846], ["O", 0.8928, 0.3548, 0.001], ["Zr", 0.6785, 0.4021, 0.8106], ["Zr", 0.881, 0.853, 0.5568], ["Zr", 0.1962, 0.2856, 0.8151], ["O", 0.6205, 0.2351, 0.6146], ["O", 0.1069, 0.2184, 0.8703], ["O", 0.9524, 0.5272, 0.9097], ["Zr", 0.9295, 0.2551, 0.7445], ["O", 0.7849, 0.7718, 0.8908], ["O", 0.2704, 0.9929, 0.8758], ["Zr", 0.6738, 0.1343, 0.8975], ["O", 0.4056, 0.8839, 0.6888], ["O", 0.6313, 0.4785, 0.5796], ["O", 0.8473, 0.4672, 0.8185], ["O", 0.3818, 0.8883, 0.7968], ["Zr", 0.0312, 0.0776, 0.6212], ["O", 0.7902, 0.148, 0.7294], ["O", 0.3121, 0.2189, 0.943], ["O", 0.9146, 0.8496, 0.9746], ["O", 0.0224, 0.7338, 0.5705], ["O", 0.3894, 0.4041, 0.618], ["O", 0.7383, 0.4535, 0.9552], ["O", 0.5431, 0.741, 0.856], ["Zr", 0.4529, 0.2509, 0.7376], ["O", 0.5716, 0.169, 0.9475], ["Zr", 0.6832, 0.6298, 0.552], ["O", 0.3476, 0.6122, 0.5795], ["Zr", 0.9456, 0.1394, 0.8481], ["O", 0.5426, 0.0288, 0.5158], ["Zr", 0.6026, 0.8459, 0.902], ["O", 0.9109, 0.9115, 0.4917], ["O", 0.5582, 0.7455, 0.585], ["O", 0.3454, 0.24, 0.8515], ["Zr", 0.8058, 0.2533, 0.6018], ["O", 0.4498, 0.4973, 0.8825], ["O", 0.821, 0.6971, 0.8038], ["O", 0.6304, 0.5686, 0.6676], ["O", 0.9537, 0.8926, 0.7405], ["O", 0.2515, 0.103, 0.7869], ["Zr", 0.0361, 0.2852, 0.5402], ["Zr", 0.2967, 0.2704, 0.5925], ["O", 0.9897, 0.9005, 0.6538], ["Zr", 0.3553, 0.7977, 0.742], ["O", 0.0374, 0.9579, 0.5712], ["Zr", 0.231, 0.5033, 0.7448], ["O", 0.6233, 0.2885, 0.7618], ["O", 0.3707, 0.6201, 0.6993], ["O", 0.3924, 0.8547, 0.4865], ["O", 0.5436, 0.9783, 0.6216], ["Zr", 0.1503, 0.1313, 0.931], ["O", 0.5278, 0.5058, 0.7972], ["Zr", 0.9248, 0.8833, 0.909], ["O", 0.3301, 0.6357, 0.7808], ["O", 0.1975, 0.999, 0.6366]]}, "definitions": "The barrier for holes is the channel's valence edge less the insulator's, and that for electrons is the insulator's conduction edge less the channel's. By our own rule, the glass's valence edge passes over one filled level for every 20 anions, which in oxides usually puts it 0.2 to 0.7 eV under the highest, and with nitrogen can put it further. Its conduction edge passes over up to as many empty levels that are spread over fewer than ten atoms.", "run_times": ["r²SCAN and HSE06 on the channel's crystal in our DFT code (8 atoms): 41 s on 16 vCPUs (AMD EPYC).", "melt, quench and vibrations of the glass with PET-MAD, 6 runs (99 atoms): 888 to 1,535 s each on 4 vCPUs (AMD EPYC, Intel Xeon).", "r²SCAN relaxation of the glass in our DFT code, 6 runs (99 atoms): 70 to 394 s each on 16 vCPUs (AMD EPYC, Intel Xeon).", "levels of the glass in our DFT code, once with HSE06 and twice with dielectric-dependent PBE0, 6 runs (99 atoms): 195 to 486 s each on 16 vCPUs (AMD EPYC, Intel Xeon).", "melt and quench of the insulator on the channel with PET-MAD, 10 runs (226 atoms): 1,112 to 1,556 s each on 16 vCPUs (AMD EPYC, Intel Xeon).", "r²SCAN relaxation of the stack in our DFT code, 10 runs (226 atoms): 187 to 436 s each on 16 vCPUs (AMD EPYC, Intel Xeon)."]}